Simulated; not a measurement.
{"material": "amorphous Hf₆₇Mg₃₃ oxynitride with 13% N", "nominal_atomic_percent": {"Hf": 26.09, "Mg": 12.85, "N": 7.94, "O": 53.12}, "how_its_cells_were_made": "The learned potential PET-MAD-S 1.6 cooled 6 melts of about 101 atoms (starting temperature 4400 to 4500 K) at 97 to 99 K/ps, with its pressure corrected to DFT's, to 45% of their starting temperature, and then to 300 K in a few ps. VASP, in r²SCAN+rVV10 without spin, then relaxed each glass's atoms and volume at 0 K. Springs kept the hot anions from pairing. So fast a quench leaves more disorder than a real glass has, and the composition may really crystallise or unmix.", "cell": "Number 2 of 6. One cell's values scatter about the glass's.", "atoms_in_the_cell": {"Hf": 26, "Mg": 13, "N": 8, "O": 53}, "structure": {"method": "A learned potential's quench, last relaxed in r²SCAN+rVV10 by our DFT code.", "cubic_cell_side_angstrom": 10.622, "positions_angstrom": {"Hf": [[10.57, 9.84, 4.15], [2.74, 9.92, 5.74], [6.41, 9.31, 4.19], [8.69, 6.88, 9.24], [2.21, 4.72, 3.43], [1.23, 10.07, 1.32], [8.84, 1.24, 9.94], [2.63, 3.56, 8.22], [1.3, 6.7, 8.2], [10.19, 4.51, 5.36], [8.97, 7.07, 4.11], [6.62, 6.43, 1.03], [5.02, 5.82, 8.85], [7.89, 3.5, 7.74], [7.74, 1.63, 4.94], [8.73, 9.5, 1.41], [7.21, 2.32, 1.95], [3.99, 6.84, 6.16], [10.57, 1.36, 6.95], [3.7, 7.77, 3.02], [6.55, 5.04, 3.63], [3.36, 0.46, 8.74], [2.98, 2.42, 0.94], [3.37, 8.36, 10.26], [0.07, 2.37, 2.39], [8.66, 9.19, 6.68]], "Mg": [[4.5, 2.24, 3.44], [0.62, 6.83, 1.08], [2.2, 2.22, 5.08], [7.07, 6.17, 6.47], [3.89, 5.35, 1.1], [10.52, 4.05, 10.26], [5.74, 3.18, 10.38], [5.78, 9.07, 8.09], [1.14, 7.22, 5.12], [5.22, 0.98, 6.42], [5.54, 10.46, 0.93], [0.44, 9.53, 9.01], [4.95, 3.84, 6.17]], "N": [[8.28, 5.27, 4.92], [1.88, 1.2, 2.08], [10.07, 8.35, 5.4], [7.58, 0.45, 0.8], [4.99, 1.82, 1.24], [0.74, 3.38, 4.08], [6.72, 4.33, 1.42], [4.71, 9.8, 9.72]], "O": [[10.6, 8.49, 2.12], [9.33, 2.6, 0.74], [8.0, 7.93, 0.39], [10.14, 0.31, 2.48], [5.43, 8.94, 2.45], [9.3, 0.33, 5.49], [0.71, 5.72, 6.47], [3.32, 7.06, 8.64], [7.44, 7.9, 5.43], [2.27, 7.96, 6.58], [7.63, 6.63, 2.73], [1.36, 4.87, 9.06], [9.89, 5.93, 10.52], [5.06, 6.25, 2.59], [4.13, 4.27, 9.94], [10.2, 7.89, 8.16], [5.47, 5.61, 5.25], [4.75, 6.87, 0.13], [8.74, 2.41, 3.34], [2.91, 8.9, 1.55], [6.15, 4.55, 7.68], [5.55, 7.2, 7.4], [3.5, 3.6, 4.71], [8.64, 5.39, 7.8], [6.61, 0.62, 3.59], [2.88, 6.38, 4.47], [10.13, 10.26, 0.0], [3.82, 0.87, 4.93], [4.48, 8.49, 4.89], [3.57, 3.84, 2.24], [6.3, 3.04, 3.82], [4.25, 10.05, 7.15], [9.19, 2.81, 6.18], [6.84, 10.36, 6.07], [7.66, 8.46, 8.24], [1.65, 10.61, 7.58], [1.14, 3.72, 1.26], [2.39, 6.32, 1.94], [1.39, 2.8, 6.85], [3.65, 5.05, 7.23], [2.39, 2.12, 9.64], [9.81, 2.64, 8.67], [6.59, 2.45, 6.36], [9.48, 0.06, 8.1], [1.34, 7.79, 10.05], [0.12, 6.0, 3.85], [2.1, 10.16, 10.09], [1.11, 0.56, 5.23], [4.11, 2.14, 7.65], [8.33, 9.13, 3.38], [6.88, 5.96, 9.69], [7.23, 2.41, 9.3], [1.91, 8.99, 4.05]]}}, "density": {"method": "The volume that VASP's r²SCAN+rVV10 gave after the learned potential's quench.", "known_error": "It was 4% from the measured density (root mean square) in 45 oxide glasses and dense films.", "g_per_cm3": 8.2}, "thermal_conductivity": {"method": "Calculated by the harmonic theory of Allen and Feldman, in r²SCAN+rVV10 without spin, by our plane-wave PAW DFT code. That relaxed the cell's atoms again at its volume, to 0.003 eV/Å, and found its force constants by perturbation theory, at 500 eV and Γ. They were interpolated to 4×4×4 wavevectors, with the long-ranged forces of the Born charges. A mode's diffusivity sums its couplings to the others by the heat flux, and we gave that sum's delta function a Gaussian's standard deviation of 1.2 meV, which is four spacings of the lower half of the modes. The modes have Bose–Einstein statistics, and the structure is frozen at every temperature. Anharmonicity, the long free paths of sound waves, any electrons' heat and a film's interfaces are left out.", "known_error": "It usually reads low, and it failed its check on films. For about 55 bulk oxide glasses at room temperature, it gave a median 0.8 of the measured value, and 0.65 to 1.1 for eight in ten. About a quarter of those were measured as diffusivities, which we multiplied by our own heat capacities. For 19 oxide and nitride films the median was 0.8 too, but that range was 0.5 to 1.6, and it predicted the changes between one laboratory's films no better than assuming none. In–Zn and In–Ga–Zn oxides read 0.45 to 0.75, and no oxide of Hf or Zr could be checked. Other temperatures are nearly unchecked, and the cold values can be much lower still, as Si₃N₄'s was at 100 K.", "at_300_k_w_per_m_k": 0.846, "along_x_y_and_z_at_300_k_w_per_m_k": [0.835, 0.848, 0.855], "by_temperature_w_per_m_k": {"100 K": 0.396, "150 K": 0.561, "200 K": 0.689, "250 K": 0.781, "300 K": 0.846, "400 K": 0.927, "500 K": 0.971, "600 K": 0.997}}, "dielectric_response": {"method": "Perturbation theory in r²SCAN+rVV10 by our DFT code, on a shifted 2×2×2 mesh, with the ions' part from the harmonic modes at Γ. One soft mode can dominate that part in a cell.", "known_error": "These weren't themselves checked against measurements. In 356 oxide cells both constants were a median 2% above those of a method in VASP, whose static constant erred by about 25% against measured oxides. That one was 1.6 to 1.8 times too high for five of nine films with much La or Zr, and only 0.4 to 0.6 of the four highest measured constants, those of Nb₂O₅, SrTa₂O₆, LaLuO₃ and a bismuth borate.", "electronic_dielectric_constant": 4.43, "static_dielectric_constant": 18.9, "mean_born_charges_e": {"Hf": 4.8, "Mg": 2.11, "N": -2.92, "O": -2.43}}, "run_times": ["r²SCAN+rVV10 relaxation, perturbation theory with a field and Allen–Feldman sums in our DFT code (100 atoms): 824 s on 16 vCPUs (AMD EPYC)."]}